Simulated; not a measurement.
{"formula": "AuGe2Se2", "space_group": "C2/m", "property": "orbital make-up of the electronic states", "method": {"name": "r²SCAN+rVV10, with Löwdin's projections of the states", "program": "our DFT code", "known_error": "In our tests on 61 crystals, our DFT code and VASP agreed within 0.05 eV on a centre and 1 point on a share nine times in ten, but another choice of orbitals often changes a share by 10 to 60% of itself, and typically moves a centre by 0.1 eV, or by 0.3 for an early metal's d and 0.7 for a metal's p."}, "notes": ["Our DFT code projects the states on free atoms' orbitals, made orthogonal by Löwdin's method, and our own script averages over energy, so counts and shares are approximate.", "A shell's centre is the mean energy of the middle 80% of its filled states, over all its element's atoms, and its marks are the means around their 10% and 90% points. Its count includes its share of the bonds, so a formally empty shell has one too.", "Energies are from the Fermi level, and states are counted down to −12 eV, or −17 for Ge 4s, Ge 4p and Se 4p. A shell may have gaps between its marks, so its centre is a mean and needn't be a level. Weight in a distant band can pull a mark far out, and the centre too.", "Densities of states are of both spins, and are converged to about 5%, except beside narrow peaks and in dips. Those at the Fermi level are averaged over about 0.1 eV, so beside a steep edge they take in its tail.", "The rest of the states lies in shells that aren't named, such as most elements' outer s, or in no orbital, as between the atoms. Most metals' empty p shells aren't projected on, so their neighbours' counts and shares take in part of that weight.", "These states are calculated without spin–orbit coupling, which would split Au 5d and Se 4p."], "structure": {"cell": {"a": 21.291, "b": 3.58, "c": 6.125, "beta": 102.22}, "sites": [["Au", "4i", 0.2292, 0, 0.3091], ["Ge", "4i", 0.1236, 0, 0.4272], ["Ge", "4i", 0.3097, 0, 0.0489], ["Se", "4i", 0.108, 0, 0.8153], ["Se", "4i", 0.4467, 0, 0.7243]], "relaxed_in": "r²SCAN+rVV10", "starting_structure": "a calculated one from the Alexandria database"}, "values": {"filled_shells": {"Au 5d": {"electrons_per_atom": 9.6, "centre_eV": -4.45, "lower_mark_eV": -5.7, "upper_mark_eV": -2.9}, "Ge 4s": {"electrons_per_atom": 1.6, "centre_eV": -8.17, "lower_mark_eV": -13.0, "upper_mark_eV": -1.7}, "Ge 4p": {"electrons_per_atom": 2.4, "centre_eV": null, "lower_mark_eV": null, "upper_mark_eV": -1.1}, "Se 4p": {"electrons_per_atom": 4.3, "centre_eV": -3.04, "lower_mark_eV": -6.9, "upper_mark_eV": -0.8}}, "states_at_the_fermi_level_per_eV_per_atom": 0.23, "mean_states_per_eV_per_atom_in_ranges_from_the_fermi_level": {"−1.5 to 0 eV": 0.43, "−0.3 to 0 eV": 0.33, "0 to 0.3 eV": 0.15, "0 to 1.5 eV": 0.18}, "shares_at_the_fermi_level_percent": {"Se 4p": 42, "Ge 4p": 25, "Ge 4s": 16, "Au 5d": 10, "the rest": 8}, "states_at_the_fermi_level_per_eV_per_atom_of_its_element": {"Au 5d": 0.11, "Ge 4s": 0.09, "Ge 4p": 0.14, "Se 4p": 0.24}}, "ground_state": {"method": "r²SCAN+rVV10", "program": "our DFT code", "energy_above_hull_meV_per_atom": 65, "magnetic_order": "none"}, "notes_on_the_results": {"notes": ["Part of Ge 4p lies far down, among the s bands, which pull its lower mark down to −11.7 eV, and can pull its centre too, which comes out at −4.34 eV, so neither is given as a value.", "Within 1.5 eV of the Fermi level the density of states, per eV and atom and averaged over about 0.1 eV, is highest (0.58) at −1.05 eV. Within 1.5 eV of the Fermi level it is lowest (0.089) at +1.00 eV."]}, "run_times": {"this_property": ["Our DFT code, r²SCAN+rVV10 single point with density of states (10 atoms, 600 k-points, 3,971-point k-mesh for the density of states): 99 s on 16 vCPUs (AMD EPYC)."]}}